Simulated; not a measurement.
{"material": "amorphous Bi₆₃Al₂₄Zn₁₃ oxide", "nominal_atomic_percent": {"Al": 9.86, "Bi": 25.87, "O": 58.93, "Zn": 5.34}, "how_its_cells_were_made": "The learned potential PET-MAD-S 1.6 cooled 6 melts of about 101 atoms (starting temperature 3800 to 4200 K) at 83 to 93 K/ps, with its pressure corrected to DFT's, to 45% of their starting temperature, and then to 300 K in a few ps. VASP, in r²SCAN+rVV10 without spin, then relaxed each glass's atoms and volume at 0 K. Springs kept the hot anions from pairing. So fast a quench leaves more disorder than a real glass has, and the composition may really crystallise or unmix.", "cell": "Number 5 of 6. One cell's values scatter about the glass's.", "atoms_in_the_cell": {"Al": 10, "Bi": 26, "O": 60, "Zn": 6}, "structure": {"method": "A learned potential's quench, last relaxed in r²SCAN+rVV10 by our DFT code.", "cubic_cell_side_angstrom": 11.665, "positions_angstrom": {"Al": [[8.02, 9.18, 10.68], [6.32, 6.3, 8.21], [3.15, 8.73, 3.75], [0.86, 1.03, 10.65], [3.13, 5.21, 7.51], [9.61, 4.92, 0.85], [10.8, 10.67, 11.54], [4.11, 0.77, 9.9], [2.03, 2.54, 1.39], [6.74, 11.05, 9.51]], "Bi": [[4.58, 4.9, 10.28], [10.86, 1.82, 2.29], [1.65, 0.18, 5.09], [9.96, 10.63, 4.21], [9.2, 1.91, 9.69], [4.94, 8.75, 0.49], [11.41, 7.09, 3.2], [1.88, 2.48, 8.0], [6.22, 10.18, 3.98], [0.65, 4.51, 10.85], [2.92, 5.94, 1.66], [5.48, 2.63, 7.11], [8.66, 4.66, 7.18], [4.81, 9.26, 6.85], [5.34, 1.14, 1.21], [11.37, 7.73, 11.4], [7.92, 7.7, 2.19], [4.22, 3.18, 4.01], [2.08, 9.89, 9.52], [2.24, 11.04, 1.65], [5.83, 6.06, 4.7], [8.53, 8.02, 6.2], [7.48, 1.94, 4.18], [10.95, 10.81, 8.01], [1.03, 4.11, 4.71], [1.08, 7.9, 6.48]], "O": [[7.32, 10.85, 11.23], [4.43, 6.0, 8.37], [3.27, 1.37, 1.88], [10.84, 3.69, 0.52], [8.54, 10.68, 5.85], [8.24, 6.47, 8.22], [8.42, 3.4, 2.99], [2.5, 0.39, 10.54], [11.03, 0.16, 10.23], [8.11, 2.35, 6.14], [11.61, 10.83, 5.85], [2.4, 4.38, 8.91], [6.13, 3.83, 4.65], [0.85, 1.39, 0.72], [0.62, 0.3, 3.27], [2.85, 8.78, 7.38], [5.05, 1.77, 10.98], [9.74, 1.16, 4.3], [7.94, 10.93, 2.96], [6.54, 4.76, 7.24], [0.89, 6.27, 1.0], [10.28, 8.11, 4.75], [2.36, 3.83, 0.27], [3.34, 8.11, 2.07], [1.65, 8.11, 4.39], [5.0, 11.04, 9.37], [6.04, 8.97, 2.27], [4.3, 10.78, 0.86], [0.77, 9.97, 11.44], [8.26, 6.04, 5.29], [6.35, 6.02, 9.97], [0.34, 8.99, 8.7], [10.1, 11.61, 1.19], [7.56, 0.76, 8.73], [3.8, 1.76, 8.48], [10.91, 8.46, 1.72], [8.67, 3.85, 9.22], [0.6, 2.55, 9.83], [4.5, 8.51, 4.87], [1.15, 3.17, 2.78], [6.59, 6.11, 2.63], [5.12, 1.47, 5.39], [9.7, 5.83, 2.39], [9.72, 9.37, 11.05], [5.29, 3.19, 2.05], [1.85, 5.96, 6.61], [7.34, 8.48, 4.47], [3.94, 5.34, 3.87], [3.68, 3.79, 6.55], [1.27, 11.52, 8.28], [10.12, 1.46, 7.75], [3.82, 6.45, 11.46], [0.76, 2.2, 5.6], [9.84, 6.18, 11.26], [10.63, 4.05, 4.98], [6.12, 7.67, 7.07], [3.02, 10.48, 3.62], [8.0, 4.44, 0.38], [7.26, 8.06, 0.12], [7.46, 9.51, 9.07]], "Zn": [[10.36, 2.22, 5.86], [9.14, 4.88, 4.0], [8.35, 0.55, 6.95], [8.23, 11.17, 1.15], [6.89, 4.27, 1.9], [8.16, 5.52, 10.33]]}}, "density": {"method": "The volume that VASP's r²SCAN+rVV10 gave after the learned potential's quench.", "known_error": "It was 4% from the measured density (root mean square) in 45 oxide glasses and dense films.", "g_per_cm3": 7.38}, "thermal_conductivity": {"method": "Calculated by the harmonic theory of Allen and Feldman, in r²SCAN+rVV10 without spin, by our plane-wave PAW DFT code. That relaxed the cell's atoms again at its volume, to 0.003 eV/Å, and found its force constants by perturbation theory, at 500 eV and Γ. They were interpolated to 4×4×4 wavevectors, with the long-ranged forces of the Born charges. A mode's diffusivity sums its couplings to the others by the heat flux, and we gave that sum's delta function a Gaussian's standard deviation of 0.88 meV, which is four spacings of the lower half of the modes. The modes have Bose–Einstein statistics, and the structure is frozen at every temperature. Anharmonicity, the long free paths of sound waves, any electrons' heat and a film's interfaces are left out.", "known_error": "It usually reads low, and it failed its check on films. For about 55 bulk oxide glasses at room temperature, it gave a median 0.8 of the measured value, and 0.65 to 1.1 for eight in ten. About a quarter of those were measured as diffusivities, which we multiplied by our own heat capacities. For 19 oxide and nitride films the median was 0.8 too, but that range was 0.5 to 1.6, and it predicted the changes between one laboratory's films no better than assuming none. In–Zn and In–Ga–Zn oxides read 0.45 to 0.75, and no oxide of Hf or Zr could be checked. Other temperatures are nearly unchecked, and the cold values can be much lower still, as Si₃N₄'s was at 100 K.", "cautions": ["Some of these results are doubtful; see the notes after them."], "at_300_k_w_per_m_k": 0.539, "along_x_y_and_z_at_300_k_w_per_m_k": [0.553, 0.518, 0.547], "by_temperature_w_per_m_k": {"100 K": 0.302, "150 K": 0.397, "200 K": 0.463, "250 K": 0.508, "300 K": 0.539, "400 K": 0.577, "500 K": 0.598, "600 K": 0.61}, "notes_on_the_results": {"cautions": ["In this cell, some interpolated modes away from Γ are imaginary, and are left out."]}}, "dielectric_response": {"method": "Perturbation theory in r²SCAN+rVV10 by our DFT code, on a shifted 2×2×2 mesh, with the ions' part from the harmonic modes at Γ. One soft mode can dominate that part in a cell.", "known_error": "These weren't themselves checked against measurements. In 356 oxide cells both constants were a median 2% above those of a method in VASP, whose static constant erred by about 25% against measured oxides. That one was 1.6 to 1.8 times too high for five of nine films with much La or Zr, and only 0.4 to 0.6 of the four highest measured constants, those of Nb₂O₅, SrTa₂O₆, LaLuO₃ and a bismuth borate.", "electronic_dielectric_constant": 4.68, "static_dielectric_constant": 35.9, "mean_born_charges_e": {"Al": 2.83, "Bi": 3.83, "O": -2.35, "Zn": 2.19}}, "run_times": ["r²SCAN+rVV10 relaxation, perturbation theory with a field and Allen–Feldman sums in our DFT code (102 atoms): 809 s on 16 vCPUs (AMD EPYC)."]}